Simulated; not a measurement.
{"conductor": "Rh (fcc)", "grain_boundary": "asymmetric 56.4° tilt boundary about [111], (-5 9 -4)/(-18 7 11)", "series": ["Asymmetric tilt boundaries about [111] in Rh (fcc)", "The asymmetric 56.4° tilt boundary about [111], (-5 9 -4)/(-18 7 11) in cubic conductors"], "method_of_the_energies": "Plane-wave PAW DFT in our DFT code, at 0 K, without vibrations or spin–orbit coupling. The periodic cell has 359 atoms, and two boundaries about 16 Å apart, which an inversion makes alike. r²SCAN relaxed its atoms (to 0.015 eV/Å, on a coarser mesh, and without the program's test for saddles) and its third vector. The energies are single points on a mesh of 14 k-points in the whole zone, in a single layer along the normal, with a Gaussian smearing of 0.15 eV extrapolated to none, and with the search for lower electronic states on. Those in PBEsol and RPBE are on r²SCAN's structures, scaled evenly to each method's own bulk volume. The plane waves fade out smoothly around 450 eV in r²SCAN, 450 eV in PBEsol and 450 eV in RPBE. The boundary's energy is the excess over the perfect crystal, strained as each grain is, on the same k-points in the plane, so that much of their error cancels.", "method_of_the_resistance": "Landauer transmission at zero bias between two semi-infinite perfect crystals, from plane-wave PAW DFT in our DFT code, in r²SCAN, PBEsol and LAK (the meta-GGA of Lebeda, Aschebrock and Kümmel), all on one structure. The junction's potential comes from a slab of 530 atoms, with about 15 Å or more of each crystal, k-points that span 38 Å or more, a Gaussian smearing of 0.1 eV and no search for lower electronic states. Each crystal's potential comes from a bulk run of its own. The plane waves fade out smoothly around 450 eV in r²SCAN, 360 eV in PBEsol and 570 eV in LAK. The conductance per area, G, is averaged over the electrons' energies at 300 K, with the atoms at rest, and is summed over 30 inequivalent k-points in r²SCAN, on a fixed mesh of 14×4. With G₁ and G₂ the perfect crystals' ballistic conductances, the specific resistance is 1/G − (1/G₁ + 1/G₂)/2, a formula that takes the arriving electrons' directions to be randomised. 1 fΩ m² is 10⁻¹⁵ Ω m². The junction is one boundary of the periodic cell, cut midway to the next on each side, and not relaxed again. The program's second, refined self-consistent run was left out.", "structure_found_by": "Learned potentials only proposed the structures. 2 independent searches, and one more from their best, made 1,762 trials on the learned NEP89 and PET-MAD-XS, many with annealing, that varied the grains' slide and the boundary's number of atoms. The learned PET-MAD ranked the best. r²SCAN relaxed 5 candidates, and this is the lowest that ended soundly, as the relaxation's mesh ranked them. No larger repeat was tried, and the search kept the boundary to a layer about 10 Å thick.", "tests": "These tests began from our usual meshes, which have a single layer of k-points along the normal. We tested one randomly drawn high-angle boundary in each of nine conductors, in r²SCAN. Grains about 1.7 times as thick changed the energy by at most 3%. Outside MoSi2, they changed the resistance by 4% in Cu and by under 2% in the rest. In six, 18 Å of each crystal in place of 11, and a finer sum over k-points, each changed the resistance by under 1%. MoSi2's changed by 7% with a longer slab and by 2% with a finer sum. Searches twice as long, from other seeds, changed the energy by at most 1.9% for eight boundaries in elemental metals and eight in compounds, but two of their resistances by 5 and 9%. For one boundary each in CoAl, RhAl, IrAl, NiSi and NiSi2, 22 Å of each crystal in place of 15 changed the resistance by at most 0.4%, though a crystal's potential had strayed by up to 0.5 eV. On 15 ordered grain boundaries in 11 conductors, 25 Å of each crystal in the slab changed the resistance by at most 0.5%. As a second code, SIESTA with TBtrans repeated 21 of our smaller general boundaries and faults in PBEsol, on the same structures and by the same formula. Of those, 9 had guests, and all were drawn at random. Our DFT code's whole resistance differed from SIESTA's by a median 0.9%, and by at most 19%.", "lab_check": "This method missed its lab check. As a share of what measured polycrystals show for each boundary crossed, which is itself uncertain by up to twofold, the median resistance of three to five clean general boundaries was about 110% in Al, 30% in Cu and 30% in Ni. Against less certain measurements it was about 110% in Ag, 50% in Au and 90% in Mo. In Zn the search gave too few boundaries to compare. Earlier studies by this method missed too, as real boundaries in bulk metals resisted more than the calculated ones. These energies haven't been compared with measurements.", "geometry": {"chosen": "As one of a series of tilts about [111], with unlike planes on the two sides.", "lower grain": {"plane": "(-5 9 -4)", "along_x": "[-1 -1 -1]"}, "upper grain": {"plane": "(-18 7 11)", "along_x": "[-1 -1 -1]"}, "disorientation_deg": 56.4, "that_smallest_equivalent_rotation's_axis_from_the_boundary's_normal_deg": 90, "within_Brandon's_limit_of": "Σ3, at 3.6° from it", "largest_strain_of_either_grain_in_the_plane_percent": 0.31, "r²SCAN_lattice_constants_A": [3.801, 3.801, 3.801]}, "doubts": ["Some of these results are doubtful; see the notes after them."], "energy_J_m2": {"r²SCAN": 1.28, "PBEsol": 1.43, "RPBE": 1.16}, "resistance": {"r²SCAN": {"specific_resistance_fOhm_m2": 0.409, "conductance_per_fOhm_m2": 1.19, "perfect_crystal's_ballistic_conductance_per_fOhm_m2": {"lower grain": 2.31, "upper grain": 2.33}, "percent_of_channels_reflected": {"lower grain": 48.4, "upper grain": 48.8}, "percent_that_must_reflect_for_want_of_a_channel_at_the_same_wavevector_of_this_cell": {"lower grain": 2.0, "upper grain": 3.0}, "change_in_the_resistance_on_every_other_k_point_percent": -1.7}, "PBEsol": {"specific_resistance_fOhm_m2": 0.422, "conductance_per_fOhm_m2": 1.169, "perfect_crystal's_ballistic_conductance_per_fOhm_m2": {"lower grain": 2.29, "upper grain": 2.31}, "percent_of_channels_reflected": {"lower grain": 49.0, "upper grain": 49.5}, "percent_that_must_reflect_for_want_of_a_channel_at_the_same_wavevector_of_this_cell": {"lower grain": 2.0, "upper grain": 3.0}, "change_in_the_resistance_on_every_other_k_point_percent": -1.6}, "LAK": {"specific_resistance_fOhm_m2": 0.394, "conductance_per_fOhm_m2": 1.214, "perfect_crystal's_ballistic_conductance_per_fOhm_m2": {"lower grain": 2.32, "upper grain": 2.33}, "percent_of_channels_reflected": {"lower grain": 47.7, "upper grain": 48.0}, "percent_that_must_reflect_for_want_of_a_channel_at_the_same_wavevector_of_this_cell": {"lower grain": 2.0, "upper grain": 2.0}, "change_in_the_resistance_on_every_other_k_point_percent": -1.3}}, "its_range_across_methods_as_percent_of_their_mean": 6.8, "resistivity_that_one_such_boundary_across_a_line_every_10_nm_would_add_uOhm_cm": {"r²SCAN": 4.09, "PBEsol": 4.22, "LAK": 3.94}, "resistance_over_that_of_a_wall_that_scatters_every_electron_at_random": {"r²SCAN": 0.95, "PBEsol": 0.97, "LAK": 0.92}, "copper_by_the_same_methods": {"of": "the same boundary", "specific_resistance_fOhm_m2": {"r²SCAN": 0.151, "PBEsol": 0.15, "LAK": 0.155}, "this_one's_over_that": {"r²SCAN": 2.7, "PBEsol": 2.8, "LAK": 2.5}}, "another_form_of_this_boundary": {"about": "In r²SCAN, the next form, as the relaxation's mesh ranked them.", "energy_J_m2": 1.29, "specific_resistance_fOhm_m2": 0.432}, "the_boundary": {"about": "In r²SCAN, against the perfect crystal with as many atoms. An atom is disturbed if its dozen or so nearest neighbours lie, as a root mean square, over 0.27 Å from their places on either side.", "repeat's_area_A2": 160.0, "excess_volume_A3_per_A2": 0.26, "disturbed_atoms_per_nm2": 35.0, "thickness_of_their_layer_A": 6.1, "change_in_pairs_within_3.24_A_per_nm2": {"Rh–Rh": -23.7}, "shortest_distances_A": {"Rh–Rh": {"here": 2.4, "in_the_bulk": 2.69}}, "roomiest_hole's_distance_to_its_atoms_A": {"here": 2.21, "in_the_bulk": 1.9}}, "structure": {"repeat_in_the_plane_A": [[6.5829, 0.0, 0.0], [-2.1943, 24.311, 0.0]], "lower_crystal": {"fills_the_heights_below_A": -0.086, "vectors_A": [[6.5829, 0.0, 0.0], [2.1943, 12.1555, 0.0], [0.0002, 2.6902, 0.1719]], "atoms_A": [["Rh", 3.291, 0.0, 0.0]]}, "atoms_between_A": [["Rh", 3.291, 0.0, 0.0], ["Rh", -1.097, 12.156, 0.0], ["Rh", 3.27, 2.7, 0.097], ["Rh", 3.263, 5.393, 0.223], ["Rh", -1.082, 14.846, 0.242], ["Rh", 3.27, 8.077, 0.405], ["Rh", -1.07, 17.541, 0.454], ["Rh", -1.067, 20.232, 0.608], ["Rh", 3.285, 10.765, 0.635], ["Rh", -1.082, 22.923, 0.737], ["Rh", 1.088, 1.305, 0.824], ["Rh", 3.3, 13.452, 0.881], ["Rh", 1.075, 3.994, 0.936], ["Rh", 1.074, 6.679, 1.112], ["Rh", 3.314, 16.14, 1.114], ["Rh", 3.32, 18.827, 1.306], ["Rh", 1.087, 9.366, 1.325], ["Rh", 3.315, 21.516, 1.458], ["Rh", 3.296, 24.197, 1.551], ["Rh", 1.102, 12.052, 1.567], ["Rh", 5.466, 2.576, 1.643], ["Rh", 5.456, 5.276, 1.773], ["Rh", 1.115, 14.74, 1.81], ["Rh", 5.462, 7.975, 1.953], ["Rh", 1.124, 17.429, 2.026], ["Rh", 1.126, 20.111, 2.184], ["Rh", 5.477, 10.662, 2.186], ["Rh", 1.113, 22.792, 2.272], ["Rh", 3.281, 1.179, 2.348], ["Rh", -1.093, 13.35, 2.434], ["Rh", 3.265, 3.89, 2.457], ["Rh", 3.266, 6.589, 2.621], ["Rh", -1.081, 16.043, 2.668], ["Rh", 3.278, 9.272, 2.839], ["Rh", -1.076, 18.736, 2.869], ["Rh", -1.081, 21.415, 3.014], ["Rh", 3.292, 11.955, 3.083], ["Rh", -1.099, 24.102, 3.103], ["Rh", 1.082, 2.487, 3.195], ["Rh", 3.303, 14.646, 3.328], ["Rh", 1.075, 5.184, 3.339], ["Rh", 1.088, 7.874, 3.536], ["Rh", 3.312, 17.337, 3.552], ["Rh", 3.317, 20.018, 3.733], ["Rh", 1.101, 10.555, 3.771], ["Rh", 3.306, 22.706, 3.86], ["Rh", 5.493, 1.081, 3.908], ["Rh", 5.477, 3.784, 3.984], ["Rh", 1.111, 13.241, 4.018], ["Rh", 5.479, 6.49, 4.127], ["Rh", 1.121, 15.936, 4.255], ["Rh", 5.49, 9.167, 4.351], ["Rh", 1.126, 18.63, 4.461], ["Rh", 1.123, 21.308, 4.557], ["Rh", 1.106, 23.991, 4.595], ["Rh", 5.501, 11.848, 4.599], ["Rh", 3.279, 2.405, 4.671], ["Rh", 3.268, 5.103, 4.828], ["Rh", -1.072, 14.542, 4.848], ["Rh", 3.278, 7.78, 5.046], ["Rh", -1.068, 17.241, 5.085], ["Rh", 3.288, 10.455, 5.288], ["Rh", -1.064, 19.931, 5.289], ["Rh", -1.098, 22.612, 5.411], ["Rh", 1.088, 1.019, 5.483], ["Rh", 3.299, 13.137, 5.539], ["Rh", 1.119, 3.699, 5.58], ["Rh", 1.114, 6.375, 5.774], ["Rh", 3.305, 15.831, 5.79], ["Rh", 1.12, 9.046, 6.01], ["Rh", 3.301, 18.525, 6.018], ["Rh", 3.309, 21.214, 6.178], ["Rh", 5.482, 2.264, 6.229], ["Rh", 1.127, 11.723, 6.255], ["Rh", 5.453, 5.015, 6.289], ["Rh", 3.364, 23.918, 6.372], ["Rh", 1.132, 14.416, 6.5], ["Rh", 5.47, 7.676, 6.511], ["Rh", 1.129, 17.125, 6.737], ["Rh", 5.482, 10.332, 6.758], ["Rh", 3.355, 0.924, 6.802], ["Rh", 1.091, 22.54, 6.869], ["Rh", 1.114, 19.835, 6.956], ["Rh", 3.363, 3.62, 6.961], ["Rh", -1.092, 13.018, 7.009], ["Rh", 3.352, 6.273, 7.192], ["Rh", -1.087, 15.718, 7.262], ["Rh", 3.352, 8.933, 7.436], ["Rh", -1.09, 18.436, 7.512], ["Rh", -0.884, 23.918, 7.679], ["Rh", 3.361, 11.6, 7.686], ["Rh", -1.093, 21.185, 7.754], ["Rh", 3.363, 14.283, 7.94], ["Rh", 0.055, 3.557, 7.996], ["Rh", 3.358, 16.987, 8.198], ["Rh", 0.057, 6.181, 8.24], ["Rh", 3.342, 19.667, 8.465], ["Rh", 0.061, 8.825, 8.496], ["Rh", 2.064, 2.112, 8.547], ["Rh", 2.836, 22.21, 8.594], ["Rh", 0.069, 11.5, 8.75], ["Rh", 2.168, 4.781, 8.902], ["Rh", 4.538, 0.698, 8.959], ["Rh", 0.078, 14.179, 9.006], ["Rh", 2.181, 7.424, 9.174], ["Rh", 0.077, 16.879, 9.271], ["Rh", 4.398, 3.351, 9.356], ["Rh", 2.19, 10.078, 9.429], ["Rh", 0.051, 19.587, 9.561], ["Rh", 4.407, 6.016, 9.659], ["Rh", 2.203, 12.75, 9.686], ["Rh", -2.144, 23.699, 9.708], ["Rh", 0.058, 22.23, 9.92], ["Rh", 4.412, 8.672, 9.923], ["Rh", 2.216, 15.437, 9.951], ["Rh", -0.015, 1.964, 10.008], ["Rh", 4.422, 11.336, 10.182], ["Rh", 2.222, 18.119, 10.245], ["Rh", -0.022, 4.606, 10.359], ["Rh", 4.432, 14.011, 10.446], ["Rh", 2.248, 0.514, 10.524], ["Rh", 2.244, 20.757, 10.606], ["Rh", -0.011, 7.264, 10.637], ["Rh", 4.439, 16.697, 10.733], ["Rh", 0.001, 9.917, 10.893], ["Rh", 2.191, 3.168, 10.964], ["Rh", 2.205, 23.388, 11.026], ["Rh", 4.448, 19.371, 11.076], ["Rh", 0.014, 12.582, 11.15], ["Rh", 2.19, 5.829, 11.303], ["Rh", 0.028, 15.259, 11.413], ["Rh", 4.385, 1.741, 11.472], ["Rh", 2.203, 8.484, 11.58], ["Rh", 4.444, 21.98, 11.603], ["Rh", 0.037, 17.929, 11.711], ["Rh", 2.218, 11.146, 11.839], ["Rh", 4.375, 4.408, 11.842], ["Rh", 0.049, 20.574, 12.096], ["Rh", 0.015, 0.342, 12.098], ["Rh", 2.234, 13.819, 12.1], ["Rh", 4.386, 7.065, 12.142], ["Rh", 2.248, 16.492, 12.389], ["Rh", 4.4, 9.724, 12.41], ["Rh", -0.011, 2.994, 12.478], ["Rh", 0.029, 23.203, 12.581], ["Rh", 4.416, 12.39, 12.67], ["Rh", 2.253, 19.145, 12.734], ["Rh", -0.013, 5.649, 12.806], ["Rh", 4.433, 15.061, 12.947], ["Rh", 2.191, 1.555, 13.034], ["Rh", -0.002, 8.3, 13.088], ["Rh", 2.238, 21.792, 13.131], ["Rh", 4.445, 17.726, 13.273], ["Rh", 0.015, 10.96, 13.348], ["Rh", 2.181, 4.22, 13.412], ["Rh", 4.401, 0.138, 13.571], ["Rh", 0.031, 13.626, 13.61], ["Rh", 4.444, 20.37, 13.676], ["Rh", 2.185, 6.872, 13.732], ["Rh", 0.046, 16.29, 13.9], ["Rh", 4.378, 2.791, 13.963], ["Rh", 2.201, 9.529, 14.005], ["Rh", 4.413, 23.018, 14.135], ["Rh", 0.049, 18.944, 14.238], ["Rh", 2.218, 12.193, 14.264], ["Rh", 4.378, 5.447, 14.307], ["Rh", 2.234, 14.859, 14.539], ["Rh", -0.003, 1.367, 14.566], ["Rh", 4.393, 8.104, 14.597], ["Rh", 0.041, 21.59, 14.677], ["Rh", 4.41, 10.766, 14.859], ["Rh", 2.245, 17.513, 14.862], ["Rh", -0.011, 4.012, 14.932], ["Rh", 0.013, 24.245, 15.113], ["Rh", 4.427, 13.43, 15.123], ["Rh", 2.241, 20.163, 15.234], ["Rh", -0.002, 6.671, 15.256], ["Rh", 4.443, 16.09, 15.42], ["Rh", 2.186, 2.591, 15.521], ["Rh", 0.015, 9.333, 15.528], ["Rh", 2.218, 22.821, 15.657]], "upper_crystal": {"fills_the_heights_above_A": 15.7, "vectors_A": [[6.5829, 0.0, 0.0], [-2.1943, 24.311, 0.0], [-2.1942, 6.7421, 0.0856]], "atoms_A": [["Rh", 4.412, -1.49, 15.657]]}}, "notes_on_the_results": {"doubts": ["Atoms in the middle between the two boundaries lie up to 0.2 Å from the crystal's sites, so the junction is strained where it meets the perfect crystals, and a longer cell may give other values.", "In r²SCAN another form, within 0.01 J/m² of this one, resists 6% more.", "In r²SCAN and PBEsol: a crystal's potential in the slab strays from its bulk's by over 0.15 eV somewhere, so the slab may be too short."]}, "run_times": ["r²SCAN relaxation of the bulk, in our DFT code (1 atoms): 8 s on 16 vCPUs (AMD EPYC).", "r²SCAN relaxation of the two strained crystals, in our DFT code (1 atoms): 23 s on one H200.", "search for the boundary's low forms, on the learned potentials NEP89, PET-MAD-XS and PET-MAD, 3 runs: 2,956 to 3,240 s each on 32 vCPUs (AMD EPYC).", "r²SCAN relaxation of a form of the boundary, in our DFT code, 4 runs (357 to 359 atoms): 20 to 24 s each on one H200.", "r²SCAN single points of the grains' perfect crystals, in our DFT code, 2 runs (1 atoms): 6 to 16 s each on one H200.", "r²SCAN relaxation of a form of the boundary, in our DFT code (357 atoms): 21 s on one H100.", "r²SCAN single point of the bicrystal, in our DFT code, 2 runs (357 to 359 atoms): 107 to 112 s each on one H200.", "PBEsol relaxation of the bulk, in our DFT code (1 atoms): 6 s on 16 vCPUs (AMD EPYC).", "PBEsol single point of the bicrystal, in our DFT code (359 atoms): 54 s on one H200.", "PBEsol single points of the grains' perfect crystals, in our DFT code (1 atoms): 11 s on one H200.", "RPBE relaxation of the bulk, in our DFT code (1 atoms): 6 s on 16 vCPUs (AMD EPYC).", "RPBE single point of the bicrystal, in our DFT code (359 atoms): 68 s on one H200.", "RPBE single points of the grains' perfect crystals, in our DFT code (1 atoms): 11 s on one H200.", "r²SCAN transmission in our DFT code, 2 runs (529 to 530 atoms): 717 s each on one H200.", "PBEsol transmission in our DFT code (530 atoms): 620 s on one H200.", "transmission in our DFT code, with no result as it ran out of memory: 151 s on one H100.", "LAK transmission in our DFT code, in which at least one calculation stopped for want of memory: 5 s on 32 vCPUs (AMD EPYC).", "LAK transmission in our DFT code (530 atoms): 2,236 s on one H100."]}